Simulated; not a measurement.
{"material": "amorphous As₂₇Sb₅Se₃₅.₄S₃₂.₆", "family": "chalcogenide glasses", "design": {"Ge": 0, "As": 27, "Sb": 5, "Si": 0, "Ga": 0, "chalcogens": {"Se": 52, "S": 48}}, "nominal_atomic_percent": {"As": 27, "Sb": 5, "Se": 35.36, "S": 32.64}, "method": "One small cell of this glass, which a learned potential quenched from the melt. r²SCAN-D3 in the DFT code relaxed the atoms without spin, in a cell whose volume the potential had set, and HSE06 was run on the result. A gap lies between a cell's highest filled and lowest empty levels at Γ. The gap without tail states leaves about four orbitals per hundred atoms out of each band. The formation energy is from the elements' crystals, with no correction. The quench is many orders of magnitude faster than any real melt's, and the glass has no hydrogen or pores, so a deposited film may be denser or lighter. This composition may crystallise or unmix when it is really melted. In tests r²SCAN-D3 lowered the potential's resting cells by 20 to 75 meV/atom, so the potential's structures are approximate. No glass with Sb and without Ge was compared with measurements. In such selenides this potential has given Sb four Se at 2.72 Å, where measured Ge–Ga–Sb–Se glasses have three at 2.58 Å, so this network may be its artefact.", "check_against_measurements": "None of these values has been checked against measurements.", "atoms_in_the_cell": {"As": 22, "S": 27, "Sb": 4, "Se": 29}, "shows_crystalline_order": false, "formation_energy_ev_per_atom": -0.055, "r2scan_gap_ev": 1.606, "r2scan_gap_without_tail_states_ev": 1.974, "hse06_gap_ev": 2.136, "hse06_gap_without_tail_states_ev": 2.53, "relaxation": {"converged": true, "steps": 32, "energy_change_ev": -3.432, "largest_force_left_ev_per_angstrom": 0.039}, "structure_from_the_learned_potential": {"cubic_cell_side_angstrom": 13.325, "positions_angstrom": {"As": [[11.932, 9.721, 9.183], [8.788, 0.793, 4.089], [0.517, 7.166, 11.821], [9.001, 13.186, 11.422], [4.878, 3.345, 9.348], [1.663, 10.383, 11.136], [1.191, 13.038, 1.501], [2.046, 1.679, 4.079], [6.167, 7.456, 7.33], [4.645, 9.446, 9.775], [9.506, 5.995, 4.375], [9.137, 2.573, 0.653], [1.004, 5.433, 1.531], [4.721, 8.812, 0.156], [8.267, 9.077, 13.018], [8.666, 12.939, 7.491], [8.342, 3.26, 10.353], [6.802, 6.865, 2.103], [12.69, 5.345, 4.559], [4.329, 11.886, 2.702], [8.324, 9.689, 9.133], [11.778, 12.457, 3.456]], "S": [[2.682, 10.956, 13.046], [12.541, 11.917, 1.391], [6.52, 10.104, 0.71], [7.154, 4.66, 2.53], [10.49, 11.486, 11.713], [5.347, 11.537, 9.646], [0.324, 6.857, 3.159], [1.61, 0.205, 7.129], [11.884, 6.462, 12.812], [1.006, 8.524, 6.891], [1.752, 4.441, 8.159], [10.942, 4.624, 3.265], [6.008, 1.282, 11.168], [10.315, 1.479, 12.37], [13.319, 7.984, 8.553], [0.583, 1.762, 2.373], [3.463, 1.042, 7.073], [6.78, 4.529, 9.308], [4.472, 8.94, 7.548], [1.93, 7.104, 0.288], [10.454, 0.742, 2.592], [11.922, 4.204, 10.055], [7.463, 1.099, 0.997], [5.268, 0.117, 4.071], [4.81, 9.901, 3.755], [13.192, 9.344, 12.077], [3.885, 0.882, 0.628]], "Sb": [[6.218, 4.428, 4.836], [5.669, 2.475, 13.3], [4.377, 12.722, 11.933], [5.078, 12.574, 6.377]], "Se": [[3.875, 4.931, 7.802], [10.206, 0.754, 6.024], [6.733, 1.043, 7.318], [0.371, 1.481, 5.82], [2.034, 11.93, 3.524], [9.92, 4.856, 9.433], [8.133, 11.731, 4.009], [3.845, 4.407, 11.281], [6.741, 8.224, 10.244], [2.544, 4.048, 4.508], [8.531, 4.497, 6.002], [3.681, 8.593, 2.388], [1.663, 4.24, 10.397], [9.98, 0.492, 9.297], [7.925, 9.054, 6.82], [10.131, 8.202, 9.635], [8.055, 4.307, 12.537], [9.9, 10.751, 0.379], [11.254, 10.44, 6.973], [0.142, 10.45, 6.155], [5.702, 6.601, 13.307], [9.004, 7.459, 1.332], [2.442, 0.577, 10.611], [3.178, 4.7, 2.361], [5.522, 6.928, 5.051], [11.256, 6.894, 5.767], [11.836, 4.302, 12.327], [0.578, 12.539, 10.83], [10.136, 10.635, 3.636]]}}, "structure_relaxed_by_dft": {"cubic_cell_side_angstrom": 13.325, "positions_angstrom": {"As": [[12.524, 10.125, 8.879], [8.526, 1.01, 4.366], [0.133, 7.394, 11.938], [8.769, 12.898, 11.264], [4.86, 3.07, 9.563], [0.854, 10.568, 11.64], [0.944, 13.305, 1.527], [2.236, 1.815, 4.02], [6.874, 6.877, 7.302], [5.887, 8.995, 10.158], [9.455, 6.095, 4.405], [8.929, 2.387, 0.429], [0.995, 5.306, 1.462], [4.43, 8.671, 0.008], [7.954, 8.959, 0.211], [8.81, 12.56, 7.405], [8.383, 3.063, 10.178], [6.185, 6.658, 2.313], [12.543, 5.197, 4.241], [4.247, 12.085, 2.712], [9.243, 9.2, 8.777], [11.557, 12.803, 3.621]], "S": [[2.421, 11.062, 13.233], [12.267, 12.28, 1.524], [6.041, 10.249, 0.132], [7.221, 4.595, 2.516], [9.997, 11.066, 11.772], [6.4, 10.86, 9.315], [0.365, 6.77, 3.045], [1.786, 13.087, 6.912], [11.675, 6.287, 12.792], [0.902, 8.76, 6.203], [1.977, 6.715, 9.168], [10.69, 4.855, 2.959], [5.765, 1.56, 10.961], [10.104, 1.122, 12.298], [1.248, 9.609, 8.049], [0.387, 1.913, 2.711], [3.598, 13.285, 7.834], [6.792, 4.091, 8.93], [4.934, 8.238, 7.861], [1.884, 6.725, 13.298], [10.171, 1.09, 2.859], [11.874, 3.91, 10.116], [7.124, 1.062, 0.82], [5.151, 0.084, 4.317], [4.841, 10.03, 3.548], [12.847, 9.301, 12.976], [3.52, 1.127, 0.366]], "Sb": [[6.432, 4.049, 4.828], [5.445, 2.624, 13.225], [3.766, 12.72, 11.959], [5.306, 12.099, 6.448]], "Se": [[3.453, 6.556, 7.484], [10.129, 0.788, 6.134], [6.814, 0.594, 7.48], [1.199, 1.766, 6.21], [1.934, 12.102, 3.426], [10.001, 4.691, 9.326], [7.863, 12.02, 3.99], [3.973, 4.664, 11.183], [7.963, 7.693, 10.148], [2.733, 4.185, 4.379], [8.679, 4.433, 6.031], [3.574, 8.7, 2.371], [1.93, 4.707, 10.043], [10.102, 13.288, 9.304], [8.376, 8.558, 6.54], [11.323, 8.021, 9.187], [8.032, 4.179, 12.313], [9.476, 10.789, 0.587], [11.382, 10.656, 6.798], [13.209, 10.447, 5.271], [5.842, 6.647, 13.262], [8.021, 8.275, 2.502], [1.715, 0.04, 10.408], [3.283, 4.717, 2.178], [5.644, 6.524, 5.233], [11.399, 6.789, 5.652], [12.048, 4.179, 12.325], [13.148, 12.743, 11.641], [9.977, 10.953, 3.932]]}}, "run_times": ["a learned potential's quench at 0.5 K/ps in LAMMPS, 4 melts to a run, 4 runs (399 to 401 atoms): 5,287 to 5,487 s each on 4 vCPUs (AMD EPYC).", "a learned potential's quench of 6 small cells in LAMMPS (80 atoms): 300 s on 4 vCPUs (AMD EPYC).", "r²SCAN-D3 relaxation, 6 runs (80 to 82 atoms): 97 to 842 s each on 16 vCPUs (AMD EPYC, Intel Xeon).", "r²SCAN-D3 single point, 6 runs (80 to 82 atoms): 7 to 30 s each on 16 vCPUs (AMD EPYC, Intel Xeon).", "HSE06 single point, 6 runs (80 to 82 atoms): 26 to 58 s each on 16 vCPUs (AMD EPYC, Intel Xeon)."]}